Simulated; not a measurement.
{"formula": "Ni2Pt", "space_group": "Pnma", "property": "electric field gradients and quadrupole couplings", "method": {"name": "r²SCAN", "program": "our DFT code", "known_error": "These runs use our DFT code's usual PAW data, as the ground state did."}, "notes": ["The gradients are for atoms at rest. Vzz is the tensor's principal value of largest size. A coupling is the size of eQVzz/h, for the isotope's tabulated quadrupole moment Q (Stone, IAEA, INDC(NDS)-0833, 2021). A site's number counts its element's sites in the structure's order.", "Spin–orbit coupling is left out, which can move the gradients at and beside Pt. In our tests it moved some heavy elements' by next to nothing, and Bi's in Bi₂Se₃ by over half.", "We haven't compared a gradient at Pt with measurement, so the known error doesn't cover it.", "The gradients are those of the magnetic state, whose order, uneven filling of the orbitals or slight distortion can give a site a gradient or an asymmetry that the structure's symmetry forbids. Where it makes a site's atoms differ, the largest is given. An NQR line leaves out the hyperfine field of that order, which would split it.", "The remaining notes are on the crystal's structure and ground state.", "r²SCAN can give a metal moments that are too large, or that the real one lacks, and can choose the wrong order."], "caution": "Some of these results are doubtful; see the notes after them.", "values": {"sites": {"Ni1": {"Vzz_1e21_V_per_m2": 0.59, "asymmetry": 0.32, "isotope": "61Ni", "quadrupole_coupling_size_MHz": 2.29, "highest_NQR_line_MHz": 1.17}, "Ni2": {"Vzz_1e21_V_per_m2": 2.16, "asymmetry": 0.13, "isotope": "61Ni", "quadrupole_coupling_size_MHz": 8.47, "highest_NQR_line_MHz": 4.25}, "Pt": {"Vzz_1e21_V_per_m2": 3.83, "asymmetry": 0.06, "Vzz_axis": "at 56° to its shortest bond (to Ni)"}}}, "structure": {"cell": {"a": 5.169, "b": 3.699, "c": 7.735}, "sites": [["Ni", "4c", 0.1139, 0.25, 0.2473], ["Ni", "4c", 0.1267, 0.25, 0.9173], ["Pt", "4c", 0.1376, 0.25, 0.5893]], "relaxed_in": "r²SCAN", "starting_structure": "a calculated one from the Alexandria database"}, "ground_state": {"method": "r²SCAN", "program": "our DFT code", "energy_above_hull_meV_per_atom": 6, "magnetic_order": "ferromagnetic"}, "notes_on_the_results": {"notes": ["At Pt, a coarser mesh of k-points changes the gradient by 6%.", "Among the atoms of Pt, Vzz lies along 2 different directions.", "By Löwdin's projections in our DFT code, Pt's d orbitals hold 9.06 electrons, and dxy + dx²−y² − (dxz + dyz)/2 − dz² is −0.02, with z along the axis of Vzz. These counts move charge from anions to cations, so they compare only between sites with like neighbours, and to about 0.03 electron. A positive imbalance makes Vzz more positive, but uneven p orbitals, which aren't counted, often outweigh it.", "The gradient at Pt is what is left of large parts that cancel.", "The gradient at Ni1 and Ni2 is less sure than the known error says. In our repeats of gradients over 0.3 × 10²¹ V/m² that passed our other checks, our DFT code's and VASP's sizes differed by over a quarter at 17 of 48 sites of Ni, against 4% of the sites of most other elements.", "At Ni1 and Ni2, a coarser mesh of k-points may change the gradient by up to a quarter, or by 0.04 × 10²¹ V/m² where it is small."]}, "run_times": {"this_property": ["Our DFT code, r²SCAN single point with electric field gradients (12 atoms, 1,248 k-points, spin-polarised): 82 s on 16 vCPUs (Intel Xeon).", "Our DFT code, r²SCAN single point with electric field gradients on a coarser k-mesh as a check (12 atoms, 600 k-points, spin-polarised): 1.9 min on 16 vCPUs (Intel Xeon).", "Our DFT code, r²SCAN single point (12 atoms, 600 k-points, spin-polarised): 73 s on 16 vCPUs (AMD EPYC).", "Together these used 71 vCPU-minutes."]}}